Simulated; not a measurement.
{"property": "XPS core-level shifts at a defect", "host": "SiGe, ordered as zinc blende (the real alloy is random)", "formula": "SiGe", "space_group": "F-43m", "defect": "Ga on a site of Si", "symbol": "Ga_Si(-1)", "charge": -1, "series": ["Core-level shifts of the host's atoms around a guest on a site of Si in SiGe, ordered as zinc blende (the real alloy is random)"], "method": "Every value is calculated by DFT, and not measured, in the plane-wave PAW program VASP 6.6.1. The cell has 216 sites, on a lattice from r²SCAN in our DFT code, with one mean-value k-point, a cutoff of 410 eV, a finer grid for the density than usual and the PAW files Ga_d_GW, Ge_GW and Si_GW. The Ge that gets a hole has Ge_d_GW instead, whose d shell is in the valence, both with the hole and without, but not in the relaxation or the table of atoms. The start is the lowest state of this charge in an earlier search of many sites, shapes and spins, in r²SCAN and HSE06. Its relaxation is in the meta-GGA r²SCAN, as a closed shell. That state's bonds, charges and core levels are used to choose at most three atoms, within 5.5 Å of the defect. On that structure, r²SCAN, the screened hybrid HSE06 and the GGA PBEsol give each one's binding energy as the difference of two total energies (ΔSCF), without and with a whole core hole. Its electron leaves the cell, the valence electrons relax, and the atoms and the other core electrons are held. The hole has no spin, and there is no spin–orbit coupling. Such an energy holds a constant of the PAW file, so only its shift is given, from a reference in the same supercell. Our own code aligns each cell with the perfect one by its far atoms' core levels, and takes out the potential of a charged defect's images, as Kumagai and Oba's point charges (Phys. Rev. B 89, 195205) in the crystal's calculated static permittivity. Bader charges are from critic2, with the smooth valence density summed in the whole density's basins, so they can differ from all-electron ones. The warm-ups start from neutral atoms' density, which in a charged cell draws a harmless warning from VASP's mixer (BRMIX).", "definitions": "A positive shift is to a higher binding energy. It's that between two peaks of one sample, with one Fermi level, in the limit of few defects. A defect that moves the Fermi level also moves all the peaks together, which isn't counted. A charged defect's own potential is counted, with no screening by free carriers or by a nearby defect of the other sign. The initial-state part is from the Kohn–Sham core level in the ground state, and the screening part is the rest, which is negative where the electrons screen the hole better than at the reference. The final state is the one that an SCF with a closed shell reached, and there are no satellites, widths or intensities. Few atoms lie beside a dilute defect, so a shift doesn't show that its peak could be seen. A small v is a vacancy.", "lab_check": "This method missed its lab check, whose mark was a mean miss of 25%. On 36 shifts of a host's atom with one or two known bonds changed, r²SCAN's mean miss was 0.63 eV, or 56% of the measured shifts' mean size (59% in HSE06 and 52% in PBEsol). Of the 34 that were measured at 0.3 eV or more, it gave 33 the right sign and 1 almost no shift, but it gave the smaller shift of Si–H in silicon the wrong sign. All are lines of O, C, Si, Ge or As, so no metal's line was checked, and none was measured at a lone defect in a bulk crystal. They are of the same bond at a surface, at an interface or in a film, where its strain, screening and charge differ. Our shift was too large in 13 of the 14 where our defect was charged (mostly O–H), and too small in 15 of the 22 where it was neutral. On 6 shifts between two forms of a guest, mostly in heavily doped or implanted samples, r²SCAN's mean miss was 2.55 eV (89%), with every sign right. Most of that miss is from two shifts in SiO₂ between forms of opposite charge, which it made about 2.5 times too large.", "known_error": "In our tests in r²SCAN, a cell about twice as large moved 35 shifts at 16 charged defects by a mean 0.02 eV (1.5% of their mean size) and at most 0.08, and 12 shifts at 6 neutral ones by a mean 0.04 eV (6%) and at most 0.15, at a deep defect in silicon. A cutoff of 600 eV with harder PAW files for the light elements moved 20 shifts by a mean 0.01 eV (0.7%). Like atoms' core levels in the perfect cells differ by up to 0.04 eV, and mostly by under 0.01, so a shift of under 0.1 eV means little. Searching 61 defects again, with three times the random moves, found a lower state at 7 of their 183 stable charges (4%).", "notes": ["Ga's own line isn't given, as this defect is the reference for Ga's other forms in this crystal.", "With one k-point, atoms that should be alike beside a deep defect in silicon can differ in their places and shifts, and the most shifted of them is the one given. This host's narrow gap probably gives it the same error.", "In our tests on a few gas molecules, the frozen core of this PAW file for Si made Si 2p shifts about 10% larger than all-electron ΔSCF's in PySCF with bonds to F or Cl, and about 20% with bonds to O."], "lines": [{"line": "Ge 2p", "atom": "Ge4", "which": "the Ge whose bonds the defect changes most, or one of several such, which is on or near a site of its own, 2.4 Å from the nearest part of the defect", "neighbours_in_r²SCAN": "3 Si at 2.39 Å and 1 Ga at 2.41 Å", "against": "the line of Ge in the perfect crystal", "shift_eV": {"r²SCAN": -0.62, "HSE06": -0.63, "PBEsol": -0.57}, "agreement_between_methods": "The three methods agree on the sign. They span 0.06 eV, or 10% of their mean size.", "parts_in_r²SCAN_eV": {"initial_state": -0.6, "screening": -0.02}, "alignment_and_images_included_in_r²SCAN_eV": -0.19, "reference_sites_in_r²SCAN": [{"neighbours": "4 Si at 2.40 Å", "Bader_charge_e": -0.35}]}, {"line": "Si 2p", "atom": "Si7", "which": "of the Si at and around the defect, the one with the largest initial-state shift, which is on or near a site of its own, 3.9 Å from the nearest part of the defect", "neighbours_in_r²SCAN": "4 Ge at 2.39 to 2.41 Å", "against": "the line of Si in the perfect crystal", "shift_eV": {"r²SCAN": -0.3, "HSE06": -0.3, "PBEsol": -0.28}, "agreement_between_methods": "The three methods agree on the sign. They span 0.02 eV, or 7% of their mean size.", "parts_in_r²SCAN_eV": {"initial_state": -0.3, "screening": 0.0}, "alignment_and_images_included_in_r²SCAN_eV": -0.19, "reference_sites_in_r²SCAN": [{"neighbours": "4 Ge at 2.40 Å", "Bader_charge_e": 0.35}]}], "structure_in_r²SCAN": {"shape": "One Ga lies on a 4-fold site of Si, with 4 Ge at 2.41 to 2.42 Å.", "largest_force_eV_per_Å": 0.02, "triplet_above_the_closed_shell_at_this_structure_and_k_point_eV": 1.07, "nearest_and_most_shifted_atoms": {"columns": "atom, x, y and z (Å from the defect's middle), and initial-state shift (eV; Ge 2p and Si 2p) from its own site in the perfect crystal, or for one of the defect's own atoms from its reference. The initial-state shifts of Ge are rough here, with the d shell frozen, which has moved them by up to 0.6 eV, or more than their size", "rows": ["Ga1 0.000 0.000 0.000 –", "Ge2 1.397 1.392 -1.392 -0.64", "Ge3 -1.392 1.392 1.397 -0.64", "Ge4 -1.392 -1.397 -1.392 -0.64", "Ge5 1.395 -1.395 1.395 -0.62", "Si6 -2.774 2.774 0.020 -0.30", "Si7 0.020 2.774 -2.774 -0.30", "Si8 -2.774 -0.020 -2.774 -0.30", "Si9 2.776 -2.776 0.018 -0.30", "Si10 0.018 -2.776 2.776 -0.30", "Si11 2.776 -0.018 2.776 -0.30", "Si12 -0.018 2.776 2.778 -0.30", "Si13 -0.018 -2.778 -2.776 -0.30", "Si14 2.778 0.018 -2.776 -0.30", "Si15 2.778 2.776 -0.018 -0.30", "Si16 -2.776 -2.777 -0.018 -0.30"]}, "primitive_cell_Å": ["2.7734 -2.7734 0.0000", "-2.7734 0.0000 -2.7734", "2.7734 2.7734 0.0000"], "supercell_matrix": [[3, 6, 3], [3, 0, 3], [3, 0, -3]], "nearest_image_Å": 16.6}, "run_times": ["r²SCAN relaxation in VASP, with core levels and a triplet's single point (216 atoms): 1,542 s on 16 vCPUs (AMD EPYC).", "r²SCAN relaxation of the perfect cell in VASP, with core levels (216 atoms): 697 s on 16 vCPUs (AMD EPYC).", "r²SCAN single point in VASP, and its Bader charges in critic2, 2 runs (216 atoms): 859 to 1,056 s each on 16 vCPUs (AMD EPYC).", "r²SCAN single points without a core hole and with each, in VASP, from a semilocal warm-up, 4 runs (216 atoms): 642 to 1,186 s each on 16 vCPUs (AMD EPYC, Intel Xeon).", "HSE06 single point without a core hole, in VASP, from a semilocal warm-up, 4 runs (216 atoms): 1,631 to 2,143 s each on 16 vCPUs (AMD EPYC, Intel Xeon).", "HSE06 single point with a core hole, in VASP, from a semilocal warm-up, 4 runs (216 atoms): 1,538 to 2,136 s each on 16 vCPUs (AMD EPYC).", "PBEsol single points without a core hole and with each, in VASP, from a semilocal warm-up, 4 runs (216 atoms): 280 to 631 s each on 16 vCPUs (AMD EPYC, Intel Xeon).", "PBEsol single point without a core hole, in VASP, from a semilocal warm-up (216 atoms): 227 s on 16 vCPUs (Intel Xeon)."]}